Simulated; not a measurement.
{"formula": "La2ZnInSe5", "space_group": "Cmc2_1", "property": "Bader charges", "method": {"name": "r²SCAN+rVV10, with Bader's analysis of the density", "program": "our DFT code", "known_error": "In our tests on over 100 crystals, our DFT code's and VASP's mean charges of an element differed by 0.01 e in the median, and by about 0.3 e at most, in perchlorates, where our DFT code's match a calculation with all the electrons."}, "notes": ["Sites are numbered by element in the order of the structure's list, and are given only where an element's atoms differ by 0.05 e or more.", "A Bader charge is not an oxidation state: in a salt it's usually smaller, and in an alloy it also counts how the atoms share the space.", "Our own script averages the atoms' charges, and gives any maximum of the density on a bond between two like atoms of a non-metal or metalloid to those atoms.", "Electrons between the atoms, as in an electride, count as an atom's unless the density has a maximum there."], "caution": "The crystal's structure or ground state is in some doubt; see the notes after the results.", "structure": {"cell": {"a": 4.132, "b": 17.488, "c": 12.509}, "sites": [["La", "4a", 0, 0.1157, 0], ["La", "4a", 0, 0.1283, 0.3543], ["Zn", "4a", 0, 0.454, 0.2694], ["In", "4a", 0, 0.1841, 0.6578], ["Se", "4a", 0, 0.0127, 0.6784], ["Se", "4a", 0, 0.2921, -0.0003], ["Se", "4a", 0, 0.3173, 0.3313], ["Se", "4a", 0, 0.3423, 0.6762], ["Se", "4a", 0, 0.4879, 0.9452]], "relaxed_in": "r²SCAN+rVV10", "starting_structure": "a calculated one from the Alexandria database"}, "values": {"mean_charges_e": {"La": 1.83, "Zn": 0.75, "In": 0.91, "Se": -1.06}, "charges_of_unlike_sites_e": {"Se1": -0.94, "Se2": -1.05, "Se3": -1.06, "Se4": -1.14, "Se5": -1.12}, "mean_basin_volumes_Å3": {"La": 21.7, "Zn": 13.4, "In": 20.6, "Se": 29.7}}, "ground_state": {"method": "r²SCAN+rVV10", "program": "our DFT code", "energy_above_hull_meV_per_atom": 81, "magnetic_order": "none"}, "notes_on_the_results": {"notes": ["The remaining notes are on the crystal's structure and ground state.", "The crystal's relaxation moved far from the starting structure."]}, "run_times": {"this_property": ["Our DFT code, r²SCAN+rVV10 single point with Bader charges (18 atoms, 192 k-points): 38 s on 16 vCPUs (AMD EPYC)."]}}